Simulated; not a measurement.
{"step": "Ni(Cp)* + H* → Ni* + CpH*", "abbreviations": {"CpH": "cyclopentadiene, C5H6", "Cp": "cyclopentadienyl, C5H5"}, "face": "NiAl(110)", "about": "Part of a network of reactions for the thermal atomic layer deposition of NiAl on itself. The slab was cut from the crystal at rev-vdW-DF2's lattice (a = 2.881 Å), and is 6.2 Å thick, with its lowest 50% of atoms held and Al and Ni outermost. In rev-vdW-DF2 it had the lowest surface energy of 8 endings of 5 low-index faces that aren't polar, each in its smallest cell, at chemical potentials midway between those of the film's equilibria with its two neighbouring solids. In rev-vdW-DF2's tests of this slab with Cl, CO and an adatom, a finer k-mesh than the energies' moved an energy of adsorption by up to 0.02 eV (1.2%), a wider cell (where the site was the same) by 0.01 eV (1.1%), and more held layers by 0.04 eV (2.9%), where the percentages are of those energies' mean size.", "method": "Plane-wave PAW DFT in our DFT code. rev-vdW-DF2 made the structures and vibrations, from starts that learned potentials proposed, and r²SCAN+rVV10, optB88-vdW and RPBE are single points on those structures. optB88-vdW is close kin to rev-vdW-DF2, so their agreement shows little, and RPBE has no dispersion, so it binds large fragments too weakly. A star marks what is adsorbed. Each fragment is alone in its cell on a clean face, where a film that grows is crowded and rough. Energies are electronic, with no zero-point energy unless they say so. The slab is Al32Ni32, with its lowest 32 atoms held, in a cell of 0.94 nm² by 22.5 Å, with a dipole correction. Its k-mesh is 2×2 shifted for structures and 3×3 for energies, which are extrapolated from a Gaussian smearing of 0.2 eV. Each energy had a search for lower electronic states. rev-vdW-DF2's also tested for a magnet, and the other methods have spin only where it found one. Wavenumbers are with the slab held still, so by the reduced mass the stretch of a bond to one of its atoms is too low, by up to about half where that atom is much the lighter. Reactants and products are each at their lowest found, and apart, from runs that aren't among those timed here. Atoms count as bonded within 1.22 times the sum of their covalent radii plus 0.1 Å, and hollows of different stacking aren't told apart.", "search": "The learned potential PET-MAD began 64 scans, and refined the lowest, which it also tried at 24 other places. Another learned potential climbed from 32 copies of the lowest tops. DFT tried 2 of the lowest paths, and a lower one may exist. Moves between sites and conformers are taken to be faster than the step. One calculator jumped between all these structures, which is the likely cause of any warning on its trajectory's energy.", "known_errors": ["Against 15 barriers of small molecules on Ru, Rh, Ir and NiAl, derived from measurements (three are those of functionals that match molecular beams, one of them RPBE), the mean absolute error was 0.41 eV (46% of the mean size) in rev-vdW-DF2, 0.50 (55%) in r²SCAN+rVV10, 0.35 (39%) in optB88-vdW and 0.16 (18%) in RPBE. On average rev-vdW-DF2 put the 7 from the gas 0.56 eV (77%) too low, the 5 splittings on the surface 0.29 eV (31%) too low and the 3 recombinations 0.28 eV (22%) too high. In rev-vdW-DF2, 29 differences between them of over 0.2 eV (0.87 on average) were 58% off, and 86% had the right sign. So rev-vdW-DF2 missed our pass mark (0.2 eV and 25%, with differences under 50% off and 85% right in sign). RPBE met it. Trends between faces are barely tested. No measured case had a halogen, a precursor or a large ligand, or was on Mo or a silicide.", "In all 26 whole reactions that were checked against tabulated enthalpies (of metal halides, carbonyls and RuO₄), all four methods put the way from the gaseous precursor to the film too far uphill, by a mean 1.6 to 1.9 eV a molecule (47% to 57% of the mean size). Their spread doesn't show this error, and how it's shared among the steps is unknown.", "A random 162 steps were searched again on PET-MAD alone, about three times as hard and from another seed. In rev-vdW-DF2 its top was over 0.1 eV lower (about 14% of a typical barrier) in 24, and that much higher in 11. Only 10 of the lower ones were converged saddles that lead to the products, and those were at most 0.5 eV lower.", "As a test of the program alone, VASP made r²SCAN+rVV10 single points on the same structures for 1099 steps of smaller fragments without spin. Its barriers differed from our DFT code's by a mean 0.004 eV (0.6% of their mean size), and by at most 0.03."], "outcome": "The top is a saddle that was converged on DFT's forces, with a negative curvature along its mode. DFT relaxations from its two sides gave the structures before and after it. Those could stop at 0.05 eV/Å, so either may be a shelf and no true minimum. It's the highest point of a path of several stages, not all of which DFT followed.", "reaction_energy_eV": {"rev-vdW-DF2": 1.64, "r²SCAN+rVV10": 1.86, "optB88-vdW": 1.69, "RPBE": 1.89, "range": "0.25 eV, 14% of their mean size (0.22 eV without RPBE)", "signs": "agree"}, "in_rev-vdW-DF2": {"apart": {"Ni(Cp)*": "Ni to 2 Al and 2 Ni", "H*": "H to 1 Al and 2 Ni", "Ni*": "Ni to 2 Al and 2 Ni", "CpH*": "C to 1 Al and 1 Ni (×2); C to 1 Ni (×2)"}, "along_the_path": {"before": {"eV_against_the_top_on_the_structures_mesh": -0.47, "parting_Ni1–C10_Å": 1.94, "forming_C4–H12_Å": 1.1, "bonded": "Ni to 2 Al and 1 Ni; C to 1 Ni (×3); C to 1 Al"}, "top": {"eV_against_the_top_on_the_structures_mesh": 0.0, "parting_Ni1–C10_Å": 2.48, "forming_C4–H12_Å": 1.11, "bonded": "Ni to 1 Al and 2 Ni; C to 1 Ni (×2); C to 1 Al (×2)"}, "after": {"eV_against_the_top_on_the_structures_mesh": -0.37, "parting_Ni1–C10_Å": 3.68, "forming_C4–H12_Å": 1.1, "bonded": "Ni to 2 Al and 2 Ni; C to 1 Ni (×2); C to 1 Al (×2)"}}, "at_the_top": {"bonds_to_the_slab_Å": {"Ni1–Ni(s)": [2.24, 2.56], "Ni1–Al(s)": [2.31], "C2–Ni(s)": [2.16], "C6–Ni(s)": [2.18], "C8–Al(s)": [2.43], "C10–Al(s)": [2.35]}, "own_bonds_Å": {"C2–C4": 1.54, "C4–C6": 1.54, "C6–C8": 1.45, "C2–C10": 1.49, "C8–C10": 1.41}, "bader_charge_e": -1.09, "bader_charges_e": {"Ni1": -0.4, "C2": -0.18, "C4": 0.01, "C6": -0.18, "C8": -0.16, "C10": -0.27}, "work_function_eV": {"clean": 4.89, "with_it": 3.96}, "d_band_centre_of_the_bonded_atoms_when_clean_eV": -1.53, "largest_move_of_a_slab_atom_Å": 0.25, "wavenumbers_cm-1": "103i 63 89 118 148 191 214 243 269 447 545 646 708 746 782 840 861 900 919 958 972 990 1018 1083 1158 1205 1232 1292 1359 1447 2696 2818 2873 3035 3049 3095", "structure_Å": "Ni1 0.00 0.00 1.56; C2 -2.21 -2.73 2.02; H3 -1.48 -3.40 2.47; C4 -3.67 -2.89 2.48; H5 -3.68 -2.94 3.59; C6 -4.32 -1.57 2.06; H7 -5.30 -1.33 2.49; C8 -3.24 -0.62 2.27; H9 -3.38 0.45 2.43; C10 -2.00 -1.28 2.28; H11 -1.09 -0.86 2.78; H12 -4.16 -3.83 2.14; Al(s) -0.97 1.37 -0.02; Ni(s) 1.54 1.21 -0.08; Ni(s) -0.01 -1.18 -0.34; Ni(s) -1.81 -3.39 0.00; Ni(s) -5.01 -1.16 0.03; Al(s) -2.49 -1.02 -0.01"}}, "run_times": ["a search for a fragment's poses with the learned potential PET-MAD (75 atoms): 153 s on 16 vCPUs (AMD EPYC).", "a search for a step's saddles with the learned potential PET-MAD (76 atoms): 2,790 s on 16 vCPUs (AMD EPYC).", "rev-vdW-DF2 search for a saddle and its ends in our DFT code, with the learned potential PET-MAD choosing the steps (76 atoms): 1,755 s on 16 vCPUs (AMD EPYC).", "rev-vdW-DF2 relaxation of a slab in our DFT code (64 atoms): 23 s on 16 vCPUs (AMD EPYC).", "rev-vdW-DF2 single point on a slab in our DFT code, with a search for lower electronic states, 3 runs (64 to 76 atoms): 11 to 245 s each on 16 vCPUs (AMD EPYC).", "r²SCAN+rVV10 single point on a slab in our DFT code, with a search for lower electronic states, 2 runs (64 to 76 atoms): 71 to 89 s each on 16 vCPUs (AMD EPYC).", "optB88-vdW single point on a slab in our DFT code, with a search for lower electronic states, 2 runs (64 to 76 atoms): 18 to 44 s each on 16 vCPUs (AMD EPYC).", "RPBE single point on a slab in our DFT code, with a search for lower electronic states, 2 runs (64 to 76 atoms): 17 to 24 s each on 16 vCPUs (AMD EPYC).", "searches for saddles and their ends with a learned potential, and not DFT (76 atoms): 19 s on one shared H100.", "rev-vdW-DF2 force constants of an adsorbate by finite differences in our DFT code, 2 runs (76 atoms): 337 to 377 s each on 16 vCPUs (AMD EPYC)."]}